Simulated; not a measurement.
{"title": "On CdF₂(111), one Cd atom takes 2 HCOO in exchange for the surface's halide", "sort": "ligand exchange", "process": "A model of a step in thermal atomic layer etching. Materials and reagents are varied systematically, so this pair needn't be a known or workable etch.", "surface": "CdF₂(111). The reacting atom is one of the top Cd atoms, chosen for its low coordination. It starts with 7 F as neighbours, of which no F is terminal.", "notation": "Each energy is that of its equation's right side less the left, so it's negative where energy is released. What isn't in square brackets is a gas.", "series": [{"series": "On fluorides and fluorinated surfaces, a metal atom takes 2 HCOO in exchange for the surface's halide", "what_changes": "the surface", "here": "CdF₂(111)"}, {"series": "On the (111) face of a fluorite difluoride, a metal atom takes 2 HCOO in exchange for the surface's halide", "what_changes": "the compound", "here": "CdF₂"}, {"series": "On CdF₂(111), one Cd atom takes 2 of an anionic ligand in exchange for the surface's halide", "what_changes": "the ligand", "here": "HCOO"}, {"series": "On CdF₂(111), one Cd atom takes one HCOO after another", "what_changes": "their number", "here": 2}, {"series": "On fluorides and fluorinated surfaces, a metal atom takes as many HCOO as its valence", "what_changes": "the surface", "here": "CdF₂(111)"}], "method": {"slab": "The slab was cut from the crystal, at r²SCAN+rVV10's lattice, as a stoichiometric and nonpolar one whose ending the learned potential PET-MAD chose. Both its sides were relaxed in r²SCAN+rVV10 before its lowest atoms were held. For this record DFT relaxed all but the 24 held atoms of the slab's 108 (Cd₃₆F₇₂), in a periodic cell of 13.14 by 13.14 Å at 60° (1.50 nm²) that is 27.5 Å high.", "dft": "Plane-wave PAW DFT in our DFT code, with a cutoff of 570 eV (around which the plane waves fade out), the Γ point alone, Gaussian smearing of 0.02 eV and a dipole correction. Each gas is one molecule in a box, at the same cutoff. Structures were converged on r²SCAN+rVV10's own forces, to 0.03 eV/Å unless a doubt says otherwise, by our optimiser, in which a learned potential only chooses the next point. Each energy is then a single point with a search for lower electronic states, magnetic ones included. The values in HSE06-D3(BJ), rev-vdW-DF2, RPBE and ωB97M-V are such single points on r²SCAN+rVV10's structures, and not those methods' own minima or saddles. RPBE has no dispersion term, so can put a state that dispersion binds, as it does a large adsorbed molecule, far too high.", "search": "Each changed surface was searched with the potential PET-MAD-S 1.6, learned from r²SCAN without spin, with D3(BJ) added, in 144 to 480 relaxations from random starts, short hot dynamics, ligands placed anew and hops of anions. Only forms in which every ligand is whole and bonded to the reacting atom, and no other metal atom has moved by over 1.6 Å, were counted. Those counts include a deeper search, from new starts and with more moves of anions, for the surface with 2 HCOO on its Cd atom and 2 F fewer and the surface without its Cd atom and 2 F. The vacancy was also searched without the limit on moves, which gained 0.1 eV at most. Molecules' shapes and spins were searched with the learned potential OrbMol-v2. DFT relaxed the lowest one or few of each, and its own lowest is given. A lower form may exist.", "crystal": "The bulk crystal is CdF₂ in the space group Fm-3m, relaxed in r²SCAN+rVV10, with a 7×7×7 mesh of k-points."}, "known_errors": ["This sort missed our check against the temperatures at which chlorosilanes and TiCl₄ begin to etch fluoride powders, which tests only an order. Over 17 cases, the energy of an atom's whole removal from one flat face in r²SCAN+rVV10 put 28 of 38 like pairs (74%) in the measured order, where the mark was 75% and chance gives 50%. Those cases rest on seven slabs, and no other ligand or sort of surface was tested.", "A search with twice the effort and another seed led DFT to a form of one of the changed surfaces over 0.1 eV lower in 11 of 46 repeated cases (by up to 1.33 eV). Those repeats were made without any deeper search. On halides, slabs with 1.5 to 2.1 times the atoms changed 12 cases' energies by 0.076 eV on average (2.1% of their mean size), and by at most 0.22. VASP, on the same structures and where it found the same total moments, changed 26 cases' energies by 0.035 eV on average (1.3% of their mean size), and by at most 0.18. A finer k-mesh changed 24 cases' energies by 0.007 eV on average (0.2% of their mean size), and by at most 0.08.", "With two or more ligands on the atom, one search alone can miss a far lower form. ", "Molecules and crystals passed our check of the changes between like cases, against measured or tabulated enthalpies, which include the vibrations that these energies lack. r²SCAN+rVV10's mean errors, with their shares of the enthalpies' mean size, were 0.17 eV (5%) for 19 sublimations of halides, 0.10 eV (9%) for 13 gaseous dimers and adducts, 0.31 eV (33%) for 9 gas reactions that each exchange two to four F for Cl (half of it from InF₃ alone) and 0.33 eV (35%) for 4 reactions that form gaseous acetylacetonates. In the first two groups its values mostly lie above the enthalpies. On r²SCAN+rVV10's structures the four shares were 4, 8, 50 and 52% in HSE06-D3(BJ); 11, 10, 39 and 46% in rev-vdW-DF2; 43, 42, 41 and 53% in RPBE; 4, 5, 35 and 24% in ωB97M-V.", "Energies are electronic ones, extrapolated to no smearing, with no zero-point, thermal or entropy terms and no spin–orbit coupling. They hold for this slab and coverage, and the slab's size wasn't varied for this case.", "These are differences between minima. No barrier was calculated, nor any decomposition of the ligands, and each gas is the one written molecule, though some would condense or form larger ones."], "values": [{"quantity": "energy to take up the last ligand from its acid", "definition": "[the surface with 1 HCOO on its Cd atom and 1 F fewer] + HCOOH → [the surface with 2 HCOO on its Cd atom and 2 F fewer] + HF", "eV": {"r²SCAN+rVV10": -0.28, "HSE06-D3(BJ)": -0.31, "rev-vdW-DF2": -0.2, "RPBE": 0.22, "ωB97M-V": -0.27}, "agreement": "The 4 methods with dispersion agree on the sign, and span 0.11 eV, or 39% of r²SCAN+rVV10's value. RPBE, without dispersion, has the opposite sign to r²SCAN+rVV10."}, {"quantity": "energy for the atom to leave with its ligands", "definition": "[the surface with 2 HCOO on its Cd atom and 2 F fewer] → [the surface without its Cd atom and 2 F] + Cd(HCOO)₂", "eV": {"r²SCAN+rVV10": 4.48, "HSE06-D3(BJ)": 4.02, "rev-vdW-DF2": 3.48, "RPBE": 1.51, "ωB97M-V": 4.41}, "agreement": "The 4 methods with dispersion agree on the sign, and span 1.00 eV, or 22% of r²SCAN+rVV10's value. RPBE, without dispersion, has the same sign as r²SCAN+rVV10."}, {"quantity": "energy for the atom to leave as its plain halide", "definition": "[the starting surface] → [the surface without its Cd atom and 2 F] + CdF₂", "eV": {"r²SCAN+rVV10": 4.79, "HSE06-D3(BJ)": 4.23, "rev-vdW-DF2": 3.79, "RPBE": 2.42, "ωB97M-V": 4.73}, "agreement": "The 4 methods with dispersion agree on the sign, and span 1.00 eV, or 21% of r²SCAN+rVV10's value. RPBE, without dispersion, has the same sign as r²SCAN+rVV10."}, {"quantity": "energy of the whole removal from this site", "definition": "[the starting surface] + 2 HCOOH → [the surface without its Cd atom and 2 F] + Cd(HCOO)₂ + 2 HF", "eV": {"r²SCAN+rVV10": 3.92, "HSE06-D3(BJ)": 3.41, "rev-vdW-DF2": 3.1, "RPBE": 1.92, "ωB97M-V": 3.88}, "agreement": "The 4 methods with dispersion agree on the sign, and span 0.82 eV, or 21% of r²SCAN+rVV10's value. RPBE, without dispersion, has the same sign as r²SCAN+rVV10."}, {"quantity": "energy of the whole removal from the bulk crystal", "definition": "[one Cd atom's share of the bulk crystal] + 2 HCOOH → Cd(HCOO)₂ + 2 HF", "eV": {"r²SCAN+rVV10": 2.45, "HSE06-D3(BJ)": 2.14, "rev-vdW-DF2": 1.84, "RPBE": 1.01, "ωB97M-V": 2.37}, "agreement": "The 4 methods with dispersion agree on the sign, and span 0.61 eV, or 25% of r²SCAN+rVV10's value. RPBE, without dispersion, has the same sign as r²SCAN+rVV10."}], "notes": ["In the search for the surface with 1 HCOO on its Cd atom and 1 F fewer, the learned potential met a form 1.22 eV below its own lowest, in which a ligand broke up or bonded to another atom than a metal's, and which DFT didn't calculate. That form was passed over, so the state may be metastable.", "In the search for the surface with 2 HCOO on its Cd atom and 2 F fewer, the learned potential met a form 1.29 eV below its own lowest, in which a ligand broke up or bonded to another atom than a metal's, and which DFT didn't calculate. That form was passed over, so the state may be metastable."], "states": {"about": "All of these are r²SCAN+rVV10's, unless a key names another method. An atom's number is its place in the cell, and a bonded neighbour is any atom within about 1.3 times the sum of the covalent radii. A slab's gap and edges are those of the whole thin slab at its k-points, surface states and underside included, so they aren't the material's own. Where a molecule has no bound empty level, its LUMO is a state of its box. The dipole is the whole cell's, and is positive where its positive end is on top. Numbers differ from state to state. Positions are those of the reacting atom, its ligands and their bonded neighbours, or of the atoms around a vacancy, with the vacuum along +z.", "each": [{"state": "the starting surface", "formula": "Cd₃₆F₇₂", "bonded_neighbours_Å": {"Cd30": "F82 2.32, F85 2.32, F83 2.33, F94 2.33, F49 2.33, F80 2.33, F92 2.33"}, "bonds_that_tie_it_to_the_surface_Å": {"Cd30": [2.32, 2.32, 2.33, 2.33, 2.33, 2.33, 2.33]}, "bader_charges_e": {"Cd30": 1.53}, "gap_eV": {"r²SCAN+rVV10": 3.99, "HSE06-D3(BJ)": 5.39}, "band_edges_from_the_vacuum_eV": {"r²SCAN+rVV10": {"highest_filled": -8.62, "lowest_empty": -4.63}, "HSE06-D3(BJ)": {"highest_filled": -9.58, "lowest_empty": -4.19}}, "dipole_e_Å": 0.01, "positions_Å": "Cd30 3.29 5.69 13.00; F49 1.09 5.69 12.21; F80 3.29 5.69 10.67; F82 4.38 3.79 12.22; F83 4.38 7.59 12.22; F85 2.19 7.59 13.78; F92 2.18 3.79 13.78; F94 5.47 5.69 13.78"}, {"state": "the surface with 1 HCOO on its Cd atom and 1 F fewer", "formula": "Cd₃₆CHO₂F₇₁", "bonded_neighbours_Å": {"Cd30": "F49 2.30, F85 2.30, F82 2.30, F80 2.32, F91 2.33, F83 2.34, O108 2.36"}, "bonds_that_tie_it_to_the_surface_Å": {"Cd30": [2.3, 2.3, 2.3, 2.32, 2.33, 2.34]}, "ligands'_bonds_to_metal_atoms_Å": ["HCOO: O108–Cd30 2.36, O108–Cd31 2.36, O110–Cd35 2.23"], "rise_from_its_starting_place_Å": 0.0, "bader_charges_e": {"Cd30": 1.51, "O108": -1.27, "O110": -1.21, "sum over the ligands": -0.69}, "gap_eV": {"r²SCAN+rVV10": 3.19, "HSE06-D3(BJ)": 4.48}, "dipole_e_Å": 0.07}, {"state": "the surface with 2 HCOO on its Cd atom and 2 F fewer", "formula": "Cd₃₆C₂H₂O₄F₇₀", "other_starts_relaxed_by_dft_lie_higher_by_eV": [0.11], "bonded_neighbours_Å": {"Cd30": "O113 2.24, O107 2.43, F49 2.26, F83 2.31, F85 2.32, F82 2.32, F80 2.34"}, "bonds_that_tie_it_to_the_surface_Å": {"Cd30": [2.26, 2.31, 2.32, 2.32, 2.34]}, "ligands'_bonds_to_metal_atoms_Å": ["HCOO: O107–Cd23 2.24, O107–Cd30 2.43, O109–Cd33 2.21", "HCOO: O111–Cd31 2.36, O111–Cd35 2.36, O113–Cd30 2.24"], "rise_from_its_starting_place_Å": 0.06, "bader_charges_e": {"Cd30": 1.49, "O107": -1.28, "O109": -1.21, "O111": -1.27, "O113": -1.22, "sum over the ligands": -1.38}, "gap_eV": {"r²SCAN+rVV10": 3.12, "HSE06-D3(BJ)": 4.41}, "band_edges_from_the_vacuum_eV": {"r²SCAN+rVV10": {"highest_filled": -7.59, "lowest_empty": -4.46}, "HSE06-D3(BJ)": {"highest_filled": -8.44, "lowest_empty": -4.03}}, "dipole_e_Å": 0.09, "positions_Å": "Cd23 -0.13 3.81 12.98; Cd30 3.10 5.75 13.06; Cd31 6.63 7.61 12.99; Cd33 3.38 1.80 13.08; Cd35 6.64 3.74 13.00; F49 1.02 5.71 12.18; F80 3.26 5.69 10.72; F82 4.35 3.89 12.44; F83 4.43 7.49 12.33; F85 2.08 7.71 13.75; O107 1.72 4.12 14.21; C108 2.18 3.47 15.20; O109 2.95 2.51 15.13; H110 1.87 3.80 16.20; O111 6.07 5.68 14.23; C112 5.24 5.64 15.21; O113 4.01 5.71 15.11; H114 5.67 5.53 16.22"}, {"state": "HCOOH", "formula": "CH₂O₂", "bonded_neighbours_Å": {"H1": "O2 0.97"}, "bader_charges_e": {"H1": 0.59, "O4": -1.21}}, {"state": "HF", "formula": "HF", "bonded_neighbours_Å": {"H1": "F2 0.92"}, "bader_charges_e": {"H1": 0.72, "F2": -0.72}}, {"state": "the surface without its Cd atom and 2 F", "formula": "Cd₃₅F₇₀", "other_starts_relaxed_by_dft_lie_higher_by_eV": [0.18, 0.27], "bonded_neighbours_Å": {"F79": "Cd29 2.22, Cd6 2.25, Cd28 2.25", "F82": "Cd30 2.22, Cd7 2.22, Cd29 2.38", "F48": "Cd24 2.19, Cd23 2.25, Cd6 2.33", "F81": "Cd34 2.19, Cd32 2.25, Cd28 2.33", "F90": "Cd32 2.18, Cd23 2.18", "Cd23": "F90 2.18, F48 2.25, F88 2.33, F73 2.34, F49 2.37, F78 2.39", "Cd32": "F90 2.18, F81 2.25, F93 2.33, F83 2.34, F80 2.37, F78 2.39", "Cd7": "F82 2.22, F44 2.24, F71 2.24, F86 2.27, F45 2.28, F91 2.31"}, "gap_eV": {"r²SCAN+rVV10": 3.49, "HSE06-D3(BJ)": 4.94}, "dipole_e_Å": 0.08, "positions_Å": "Cd7 3.45 9.62 12.95; Cd23 0.04 3.79 13.03; Cd32 3.27 1.93 13.03; F48 0.89 5.75 12.31; F79 3.29 5.69 10.60; F81 4.53 3.65 12.31; F82 4.47 7.74 12.34; F90 1.91 3.31 14.03"}, {"state": "Cd(HCOO)₂", "formula": "CdC₂H₂O₄", "bonded_neighbours_Å": {"Cd1": "O2 2.23, O6 2.23, O8 2.23, O4 2.23, C7 2.54, C3 2.54"}, "bader_charges_e": {"Cd1": 1.29, "O2": -1.21, "O4": -1.21, "O6": -1.21, "O8": -1.21}, "homo_lumo_gap_eV": {"r²SCAN+rVV10": 5.23, "HSE06-D3(BJ)": 6.39}, "positions_Å": "Cd1 7.97 7.67 10.00; O2 9.10 7.29 11.89; C3 8.00 7.06 12.46; O4 6.89 7.12 11.88; H5 8.02 6.79 13.53; O6 8.03 7.07 7.85; C7 7.94 8.28 7.53; O8 7.86 9.21 8.38; H9 7.92 8.55 6.47"}, {"state": "CdF₂", "formula": "CdF₂", "bonded_neighbours_Å": {"Cd1": "F3 1.92, F2 1.92"}, "bader_charges_e": {"Cd1": 1.34, "F3": -0.67}}]}, "run_times": ["r²SCAN+rVV10 relaxation in our DFT code, with the learned potential PET-MAD choosing the steps, 10 runs (105 to 114 atoms): 30 to 145 s each on 16 vCPUs (AMD EPYC, Intel Xeon).", "r²SCAN+rVV10 single point in our DFT code, with a search for lower electronic states, 10 runs (105 to 114 atoms): 50 to 135 s each on 16 vCPUs (AMD EPYC, Intel Xeon 6975P-C).", "search for low forms with the learned potential PET-MAD and D3(BJ), 7 runs (105 to 114 atoms): 1,700 to 3,734 s each on 16 vCPUs (AMD EPYC, Intel Xeon).", "search for low forms with the learned potential PET-MAD and D3(BJ) (108 atoms): 2,340 s on 32 vCPUs (AMD EPYC).", "rev-vdW-DF2 single point in our DFT code, with a search for lower electronic states, 5 runs (105 to 114 atoms): 38 to 156 s each on 16 vCPUs (AMD EPYC, Intel Xeon).", "RPBE single point in our DFT code, with a search for lower electronic states, 5 runs (105 to 114 atoms): 29 to 86 s each on 16 vCPUs (AMD EPYC, Intel Xeon 6975P-C).", "HSE06-D3(BJ) single point in our DFT code, with a search for lower electronic states, 3 runs (105 to 108 atoms): 15 to 16 s each on one H200.", "ωB97M-V single point in our DFT code, with a search for lower electronic states, 3 runs (105 to 108 atoms): 32 to 40 s each on one H200.", "HSE06-D3(BJ) single point in our DFT code, with a search for lower electronic states, 2 runs (111 to 114 atoms): 19 to 20 s each on one H100.", "ωB97M-V single point in our DFT code, with a search for lower electronic states, 2 runs (111 to 114 atoms): 44 s each on one H100.", "search for a molecule's low forms with the learned potential OrbMol-v2, 4 runs (2 to 9 atoms): 11 to 19 s each on 8 vCPUs (AMD EPYC, Intel Xeon).", "r²SCAN+rVV10 relaxation of a molecule in our DFT code, with the learned potential OrbMol-v2 choosing the steps, 4 runs (2 to 9 atoms): 12 to 28 s each on 16 vCPUs (AMD EPYC).", "r²SCAN+rVV10 single point of a molecule in our DFT code, with a search for lower electronic states, 4 runs (2 to 9 atoms): 32 to 109 s each on 8 vCPUs (AMD EPYC, Intel Xeon).", "rev-vdW-DF2 single point of a molecule in our DFT code, with a search for lower electronic states, 4 runs (2 to 9 atoms): 18 to 63 s each on 8 vCPUs (AMD EPYC, Intel Xeon).", "RPBE single point of a molecule in our DFT code, with a search for lower electronic states, 4 runs (2 to 9 atoms): 9 to 38 s each on 8 vCPUs (AMD EPYC, Intel Xeon).", "HSE06-D3(BJ) single point of a molecule in our DFT code, with a search for lower electronic states, 3 runs (2 to 5 atoms): 19 to 28 s each on 8 vCPUs (AMD EPYC).", "ωB97M-V single point of a molecule in our DFT code, with a search for lower electronic states, 3 runs (2 to 5 atoms): 61 to 72 s each on 8 vCPUs (AMD EPYC).", "HSE06-D3(BJ) single point of a molecule in our DFT code, with a search for lower electronic states (9 atoms): 11 s on one H100.", "ωB97M-V single point of a molecule in our DFT code, with a search for lower electronic states (9 atoms): 25 s on one H100.", "r²SCAN+rVV10 single point of the bulk crystal in our DFT code, with a search for lower electronic states (3 atoms): 3 s on 16 vCPUs (AMD EPYC).", "rev-vdW-DF2 single point of the bulk crystal in our DFT code, with a search for lower electronic states (3 atoms): 5 s on 16 vCPUs (AMD EPYC).", "RPBE single point of the bulk crystal in our DFT code, with a search for lower electronic states (3 atoms): 4 s on 16 vCPUs (AMD EPYC).", "HSE06-D3(BJ) single point of the bulk crystal in our DFT code, with a search for lower electronic states (3 atoms): 40 s on 16 vCPUs (AMD EPYC).", "ωB97M-V single point of the bulk crystal in our DFT code, with a search for lower electronic states (3 atoms): 17 s on one H200."]}